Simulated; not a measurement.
{"formula": "Hf4CS5", "space_group": "C2/m", "property": "relaxed structure and formation energy", "method": {"name": "r²SCAN", "program": "dft", "known_error": "On compounds other than oxides and halides in our tests, it missed measured formation enthalpies by 0.06 eV per atom and volumes by 1.6% on average. Its competing phases and elements may have used any of our builds. Put on one zero, their energies agreed within 0.13 meV per atom in nine of ten, but about one magnetic run in fifty ended in another state."}, "notes": ["A learned potential took the relaxation's first steps, and DFT finished it. No distortion of lower symmetry was looked for, except any that an order of spins or orbitals brings, so the crystal may be unstable against one.", "The values with spin–orbit coupling rest on a further run, with no atom moved. All the others leave it out.", "The hull is built from a list of measured and predicted phases of these elements, in the same method. Most of those were relaxed by a learned potential and then loosely by DFT, which in a few left the potential's cell as it was.", "In our tests the cohesive energies of 22 transition metals missed by 0.4 eV per atom on average, and a compound carries its elements' errors in proportion.", "The states at the Fermi level are averaged over about 0.1 eV.", "A label such as Hf1 counts that element's sites, in the structure's order.", "Our list of phases has no other structure of this formula, so none was compared."], "structure": {"cell": {"a": 15.496, "b": 3.505, "c": 7.095, "beta": 102.69}, "sites": [["Hf", "4i", 0.1531, 0, 0.0795], ["Hf", "4i", 0.4997, 0, 0.2269], ["C", "2a", 0, 0, 0], ["S", "2c", 0, 0, 0.5], ["S", "4i", 0.3305, 0, 0.1732], ["S", "4i", 0.3356, 0, 0.6665]], "relaxed_in": "r²SCAN", "before_relaxation": {"source": "a calculated one from the Alexandria database", "space_group": "C2/m", "cell": {"a": 15.534, "b": 3.503, "c": 7.12, "beta": 102.43}, "sites": [["Hf", "4i", 0.1523, 0, 0.0779], ["Hf", "4i", 0.4994, 0, 0.2266], ["C", "2a", 0, 0, 0], ["S", "2c", 0, 0, 0.5], ["S", "4i", 0.3302, 0, 0.1746], ["S", "4i", 0.3358, 0, 0.6672]]}}, "values": {"formation_energy_eV_per_atom": -1.637, "energy_above_hull_meV_per_atom": 41, "cohesive_energy_eV_per_atom": 6.42, "band_gap_eV": 0.0, "states_at_fermi_level_per_eV_per_atom": 0.3, "unenhanced_sommerfeld_coefficient_mJ_per_K2_per_mol_of_atoms": 0.7, "density_g_per_cm3": 7.83, "volume_Å3_per_atom": 18.8, "magnetic_order": "none", "formation_energy_with_spin_orbit_eV_per_atom": -1.634, "band_gap_with_spin_orbit_eV": 0.0, "states_at_fermi_level_with_spin_orbit_per_eV_per_atom": 0.3, "dimensions_of_bonding": 3, "is_polar": false, "nearest_neighbours_Å": {"Hf–C": 2.31, "Hf–S": 2.49}, "neighbours": {"Hf1": "1 C at 2.31 Å and 5 S (2 at 2.49, 2 at 2.56 and 1 at 2.68 Å) [HfCS₅ octahedron, angles 85 to 95°]", "Hf2": "2 C at 2.38 Å and 4 S (1 at 2.50, 1 at 2.57 and 2 at 2.61 Å) [HfC₂S₄ octahedron, angles 84 to 95°]", "C": "6 Hf (2 at 2.31 and 4 at 2.38 Å)", "S1": "4 Hf at 2.61 Å", "S2": "4 Hf (2 at 2.56, 1 at 2.57 and 1 at 2.68 Å)", "S3": "3 Hf (2 at 2.49 and 1 at 2.50 Å)"}, "shortest_distances_of_other_pairs_Å": {"Hf–Hf": 3.22}, "lowest_mixture_of_other_formulas": [{"formula": "HfS2", "space_group": "P-3m1", "share_of_atoms": 0.6, "formation_energy_eV_per_atom": -1.804, "structure_is_from": "the Materials Project"}, {"formula": "Hf2CS", "space_group": "P6_3/mmc", "share_of_atoms": 0.4, "formation_energy_eV_per_atom": -1.489, "structure_is_from": "the Materials Project"}], "energy_above_that_mixture_meV_per_atom": 41}, "notes_on_the_results": {"notes": ["Through its 1 C and 5 S, Hf1 shares edges with 8 Hf, and corners with 2 Hf (Hf–C/S–Hf 174 to 180°). Through its 2 C and 4 S, Hf2 shares edges with 8 Hf, and corners with 5 Hf (Hf–C/S–Hf 174 to 180°).", "The formation energy is relative to hcp Hf, graphite and orthorhombic S₈.", "No lower state came from starting with parallel spins.", "Its electrons could fill whole bands, but these overlap the next by at least 1.08 eV."]}, "run_times": {"relaxation_and_ground_state": ["The learned potential PET-MAD, first guess at the structure, which DFT may not use (10 atoms): 9 s on 4 vCPUs (AMD EPYC).", "r²SCAN single point, 2 runs (10 atoms): 17 s (200 k-points, light settings) and 21 s (60 k-points, spin-polarised) on 4 vCPUs (AMD EPYC).", "r²SCAN single point, 3 runs (10 atoms): from 10 s (200 k-points, spin-polarised, light settings) to 14 s (576 k-points) on 16 vCPUs (AMD EPYC), summing to 35 s.", "r²SCAN relaxation (10 atoms, 240 k-points, 7 steps): 17 s on 16 vCPUs (AMD EPYC).", "r²SCAN single point with band energies (10 atoms, 270 k-points, bands at 341 k-points): 17 s on 16 vCPUs (AMD EPYC).", "r²SCAN single point with density of states (10 atoms, 108 k-points, 864-point k-mesh for the density of states): 12 s on 16 vCPUs (AMD EPYC).", "r²SCAN+SOC single point with density of states (10 atoms, 108 k-points, 864-point k-mesh for the density of states): 39 s on 16 vCPUs (AMD EPYC).", "Together these used 35 vCPU-minutes."]}}